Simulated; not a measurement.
{"formula": "Na3LiZr2O6", "space_group": "C2/m", "property": "effective masses", "method": {"name": "r²SCAN without spin–orbit coupling or phonons, as the bare bands' conductivity masses, averaged over each edge's carriers at 300 K", "program": "The DFT code and BoltzTraP2 26.3.1", "known_error": "We have no test on bands as narrow as its holes', whose masses depend strongly on the functional, and whose real carriers often hop as small polarons, while in our tests the electrons' masses of 12 semiconductors were 8% off HSE06's."}, "notes": ["A carrier's mass is the harmonic mean over directions.", "The distance to the next band is the least at one k-point, among the states within 0.1 eV of the edge.", "Coordinates of k are in the reciprocal axes of the conventional cell.", "The remaining notes are on the crystal's structure and ground state.", "The gap in r²SCAN is typically 20 to 30% too narrow, by our tests."], "values": {"electron_mass_mₑ": 1.3, "electron_masses_by_direction_mₑ": {"along b": 1.0, "at 12° from the normal to the bc plane": 1.2, "at 12° from c": 2.0}, "electron_density_of_states_mass_mₑ": 1.6, "effective_density_of_conduction_states_at_300_K_per_cm3": 5e+19, "conduction_bottom_at": "zone-boundary point k = (0, 1, 0)", "distance_to_the_next_conduction_band_eV": 0.41, "hole_mass_mₑ": 3.8, "hole_masses_by_direction_mₑ": {"at 2° from a": 2.7, "along b": 3.2, "at 2° from the normal to the ab plane": 8.7}, "hole_density_of_states_mass_mₑ": 9.3, "effective_density_of_valence_states_at_300_K_per_cm3": 7.1e+20, "valence_top_at": "Γ", "distance_to_the_next_valence_band_eV": 0.0}, "structure": {"cell": {"a": 5.528, "b": 9.554, "c": 5.721, "beta": 108.84}, "sites": [["Na", "2a", 0, 0, 0], ["Na", "4g", 0, 0.3431, 0], ["Li", "2d", 0, 0.5, 0.5], ["Zr", "4h", 0, 0.1675, 0.5], ["O", "4i", 0.2137, 0, 0.7108], ["O", "8j", 0.2489, 0.3215, 0.7103]], "relaxed_in": "r²SCAN", "starting_structure": "a calculated one from the Alexandria database"}, "ground_state": {"method": "r²SCAN", "program": "dft", "energy_above_hull_meV_per_atom": 5, "magnetic_order": "none"}, "notes_on_the_results": {"notes": ["Two bands meet at the valence top, to within 5 meV."]}, "run_times": {"this_property": ["r²SCAN single point with band energies, 5 runs (12 atoms, 4×4×4 k-mesh): from 6 s (bands at 254 k-points) to 20 s (bands at 320 k-points) on 16 vCPUs (Intel Xeon), summing to 62 s.", "BoltzTraP2, band interpolation and Boltzmann transport (12 atoms, 7 bands, 647 irreducible k-points): 13 s on 4 vCPUs (AMD EPYC).", "Together these used 17 vCPU-minutes."]}}